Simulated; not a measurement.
{"property": "core-level binding energies and their shifts (XPS)", "surface": "Si(100)-(2×1), with one NH₂ and one H on each dimer, and every NH₂ on the same side of the row", "species": "AlMe2(OiPr) (isopropoxodimethylaluminium), adsorbed whole. Its Al is bonded to 1 N of the surface. It accepts 1 hydrogen bond.", "structure_from": "r²SCAN+rVV10 in our DFT code relaxed it, after a search with a learned potential. It's the lowest structure found in which the adsorbate stays whole, and its reactions, which may lead lower, weren't searched for. In that functional it lies at -1.58 eV from the clean slab and the free adsorbate.", "series": ["Core levels after adsorption of compounds of Al on Si(100)-(2×1), with one NH₂ and one H on each dimer, and every NH₂ on the same side of the row, changing the ligands", "Core levels after adsorption of AlMe2(OiPr) on Si(100), changing how the surface is ended"], "slab": "The slab was cut from the bulk crystal, with 7 atomic layers and an H-capped back. The lowest 2 layers and their H are held. The top's arrangement is the lowest in DFT of several that annealing with the learned potential PET-MAD-S proposed. Here its cell has 56 Si, 41 H, 4 N, Al, 5 C and O in all, on 1.18 nm², which makes 0.85 of the added species per nm².", "definition": "A binding energy is the energy that takes one electron out of that atom's core shell, with the other electrons relaxed and the nuclei held, as in the main line of an X-ray photoelectron spectrum (XPS). It counts from the clean face's vacuum level, with the substrate's own lines held where they are on the clean face, as spectra are aligned in practice. A measured spectrum counts from the sample's Fermi level, and so lies several eV lower, so it's the distances between the lines here, the substrate's included, that compare with one. A shift is this line less the other, so that a positive one is a higher binding energy. Its initial-state part is the change in the depth of the shell's Kohn–Sham level without a hole, and its final-state part is the rest, which is negative where the hole is better screened. Satellites, multiplets and vibrations are left out.", "method": "Plane-wave PAW DFT in VASP 6.6.1, in r²SCAN, HSE06 and PBEsol, all on that one structure, with a cutoff of 450 eV, real-space projectors, Gaussian smearing of 0.05 eV, a shifted 2×2 mesh, and the Coulomb kernel cut off across the vacuum. The PAW files are Si_GW, H, N_GW, Al_GW, C and O. Each energy is the difference of two self-consistent total energies, with and without the hole (ΔSCF). The hole is spherical and has no spin, and the rest of the core is frozen. The runs have no spin. The electron leaves the slab. Our own classical correction turns the thin slab, with a hole in every cell, into a thick solid with one hole. It treats the hole as a charge in a layered dielectric (after Komsa and Pasquarello, Phys. Rev. Lett. 110, 095505, 2013), whose permittivity is the slab's own answer to a field in r²SCAN. With a hole the bands' fillings are held, with few or no empty bands, so VASP's warnings of too few bands and of their order are expected. The energy is minimised until a step gains under 3 meV, or for at most 16 steps (twice, if those still gain over 30), in PBEsol from the ground state's orbitals, and then in each other functional from the last one's. That aims at the state which grows out of the ground state, though where the hole pulls an empty level down, electrons can drift into it. HSE06 took one point of that mesh, plus r²SCAN's change from there to the whole mesh. Charges are Bader's, from critic2, and count the hole's own. They're only a rough guide to a shift, since a hole makes its atom's basin swell, and the border between two atoms of one element moves easily. So a species' gain of Bader electrons overstates what the hole draws from the slab, most of all where its atom is bonded to the surface. A bond here is a distance within about 0.4 Å of the sum of two covalent radii.", "scale": "The calculation gives only differences, so each functional is made to match one measured line of each element, which no shift depends on: Al 2p3/2 at 72.7 eV from the Fermi level in aluminium (as given by Preobrajenski et al., 2021), with HSE06 made to match r²SCAN on AlCl3 gas instead; O 1s at 539.9 eV in H2O gas (as given by Ozaki et al., 2016); C 1s at 290.84 eV in CH4 gas (as given by Wang and Chong, 2025); N 1s at 405.52 eV in NH3 gas (as given by Jana and Herbert, 2023); Si 2p3/2 at 107.1 eV in SiH4 gas (our estimate from the 107.3 eV that Ozaki et al., 2016 give for Si 2p, which we take for the doublet's centre). ", "known_errors": "Our lab check was on bare and ended faces of Si, Ge, diamond and SiC, small organic molecules on Si and Ge, and bare III–V faces. r²SCAN missed 31 measured shifts between two lines of one element in one sample by 0.12 eV on average, or 25% of their mean size (HSE06 by 0.12 eV and PBEsol by 0.14 eV), and by 0.6 at most, and had the right sign in 24 of the 25 of 0.2 eV or more. It missed 6 distances between lines of unlike elements by 0.17 eV on average, or 0.06% (HSE06 by 0.16 eV and PBEsol by 0.24 eV), and by 0.3 at most. In a change of those from one species or surface to another it missed by 0.23 eV, or 25% of the changes' mean size. That met our own marks. It had no case like this one, with such a species on this sort of substrate, so these values' errors may be larger. The scale of Al is set in a metallic crystal, and carries over to other materials less well. On such scales r²SCAN's binding energies of gases were off from measurements by -0.1 to +0.1 eV for Sn, -1.2 to -0.3 eV for Ti, -1.1 to -0.3 eV for Cr, +0.3 to +0.4 eV for Fe and +0.2 to +0.9 eV for Co (at most 0.3%), and no other element was tested. A distance between such a line and another element's has that error too, and shifts between like compounds should be surer. On the molecules by which we chose the PAW files, r²SCAN's shifts differed on average from those of all-electron PySCF, whose whole core relaxes, by 0.15 eV for Al (6%; 6 molecules; 0.09 eV in the final-state part alone), 0.03 eV for O (2%; 8 molecules; 0.05 eV in the final-state part alone), 0.05 eV for C (1%; 10 molecules; 0.03 eV in the final-state part alone), 0.04 eV for N (1%; 8 molecules; 0.02 eV in the final-state part alone) and 0.18 eV for Si (7%; 6 molecules; 0.11 eV in the final-state part alone). In tests on a few insulators and semiconductors, a line moved by 0.03 eV on average and 0.16 at most with the holes twice as far apart, at the same coverage (21 holes, in PBEsol); by 0.03 eV on average and 0.10 at most with a thicker slab (9 holes, in PBEsol); by 0.01 eV on average and 0.08 at most with a finer k-mesh (15 holes, in PBEsol); by 0.03 eV on average and 0.13 at most with a cutoff of 600 eV and exact projectors (9 holes, in r²SCAN). No shift of a surface species from a free molecule was checked against measurements, and such a one also has the error of the face's vacuum level. The lines are for this coverage, and include the field of the species in the other cells. In three PBEsol tests outside metals, a quarter of the coverage moved a line by 0.14 to 0.37 eV, or 14 to 27% of the species' change to the vacuum level. A line also depends on its structure: bonds 0.02 Å shorter moved one molecule's Hf 4f by 0.22 eV.", "substrate": {"about": "Its own lines are of a hole on one atom near the clean slab's middle, which is only 6 Å under its outermost atoms, moved by their initial-state shifts to the mean of that element's atoms there.", "binding_energy_eV": {"Si 2p3/2": {"r²SCAN": 103.25, "HSE06": 103.36, "PBEsol": 103.39}}, "standard_deviation_of_those_atoms'_levels_in_r²SCAN_eV": {"Si": 0.16}, "electronic_permittivity_in_the_slab's_middle_in_r²SCAN": 11.4, "change_of_the_vacuum_level_from_the_clean_face's_in_r²SCAN_eV": 0.62}, "lines": [{"line": "Al 2p3/2", "atom": "Al1", "which_is": "Al in AlMe2(OiPr), bonded to O and 2 C, and to N of the surface", "atoms_like_it_with_itself": 1, "bond_lengths_ang": {"O": [1.76], "C": [1.97, 1.97], "surface N": [2.02]}, "height_over_the_clean_face's_outermost_heavy_atom_ang": 1.7, "binding_energy_eV": {"r²SCAN": 76.78, "HSE06": 76.72, "PBEsol": 76.67}, "shifts": [{"from": "free AlMe2(OiPr)'s Al bonded to O and 2 C", "eV": {"r²SCAN": -2.66, "HSE06": -2.71, "PBEsol": -2.7}, "initial-state_part_in_r²SCAN_eV": -1.23, "final-state_part_in_r²SCAN_eV": -1.43}], "in_r²SCAN": {"bader_charge_without_and_with_the_hole_e": [2.36, 2.55], "species'_gain_of_bader_electrons_with_the_hole": 0.18, "correction_for_the_hole's_images_already_included_eV": 3.22}}, {"line": "O 1s", "atom": "O2", "which_is": "O in AlMe2(OiPr), bonded to C and Al", "atoms_like_it_with_itself": 1, "bond_lengths_ang": {"C": [1.42], "Al": [1.76]}, "hydrogen_bonds": ["accepted from N, 1.96 Å from the H"], "height_over_the_clean_face's_outermost_heavy_atom_ang": 1.2, "binding_energy_eV": {"r²SCAN": 534.67, "HSE06": 534.61, "PBEsol": 534.77}, "shifts": [{"from": "free AlMe2(OiPr)'s O bonded to C and Al", "eV": {"r²SCAN": -2.13, "HSE06": -2.13, "PBEsol": -2.15}, "initial-state_part_in_r²SCAN_eV": -0.73, "final-state_part_in_r²SCAN_eV": -1.4}], "in_r²SCAN": {"bader_charge_without_and_with_the_hole_e": [-1.38, -0.79], "species'_gain_of_bader_electrons_with_the_hole": 0.1, "correction_for_the_hole's_images_already_included_eV": 3.18}}, {"line": "C 1s", "atom": "C3", "which_is": "C in AlMe2(OiPr), bonded to H, O and 2 C", "atoms_like_it_with_itself": 1, "bond_lengths_ang": {"H": [1.1], "O": [1.42], "C": [1.52, 1.52]}, "height_over_the_clean_face's_outermost_heavy_atom_ang": 2.0, "binding_energy_eV": {"r²SCAN": 290.07, "HSE06": 290.11, "PBEsol": 290.09}, "shifts": [{"from": "free AlMe2(OiPr)'s C bonded to H, O and 2 C", "eV": {"r²SCAN": -1.83, "HSE06": -1.83, "PBEsol": -1.85}, "initial-state_part_in_r²SCAN_eV": -0.53, "final-state_part_in_r²SCAN_eV": -1.3}], "in_r²SCAN": {"bader_charge_without_and_with_the_hole_e": [0.63, -0.52], "species'_gain_of_bader_electrons_with_the_hole": 0.09, "correction_for_the_hole's_images_already_included_eV": 3.25}}, {"line": "C 1s", "atom": "C4", "which_is": "C in AlMe2(OiPr), bonded to 3 H and Al", "atoms_like_it_with_itself": 2, "bond_lengths_ang": {"H": [1.09, 1.1, 1.1], "Al": [1.97]}, "height_over_the_clean_face's_outermost_heavy_atom_ang": 2.6, "binding_energy_eV": {"r²SCAN": 287.35, "HSE06": 287.38, "PBEsol": 287.43}, "shifts": [{"from": "free AlMe2(OiPr)'s C bonded to 3 H and Al", "eV": {"r²SCAN": -2.23, "HSE06": -2.23, "PBEsol": -2.25}, "initial-state_part_in_r²SCAN_eV": -1.12, "final-state_part_in_r²SCAN_eV": -1.11}], "in_r²SCAN": {"bader_charge_without_and_with_the_hole_e": [-0.68, -1.35], "species'_gain_of_bader_electrons_with_the_hole": 0.07, "correction_for_the_hole's_images_already_included_eV": 3.38}}, {"line": "C 1s", "atom": "C5", "which_is": "C in AlMe2(OiPr), bonded to 3 H and C", "atoms_like_it_with_itself": 2, "bond_lengths_ang": {"H": [1.09, 1.09, 1.09], "C": [1.52]}, "height_over_the_clean_face's_outermost_heavy_atom_ang": 3.4, "binding_energy_eV": {"r²SCAN": 288.78, "HSE06": 288.8, "PBEsol": 288.78}, "shifts": [{"from": "free AlMe2(OiPr)'s C bonded to 3 H and C", "eV": {"r²SCAN": -1.51, "HSE06": -1.5, "PBEsol": -1.54}, "initial-state_part_in_r²SCAN_eV": -0.39, "final-state_part_in_r²SCAN_eV": -1.12}], "in_r²SCAN": {"bader_charge_without_and_with_the_hole_e": [-0.03, -1.11], "species'_gain_of_bader_electrons_with_the_hole": 0.07, "correction_for_the_hole's_images_already_included_eV": 3.49}}, {"line": "N 1s", "atom": "N6", "which_is": "surface N bonded to 2 H and Si, and to Al of the species", "atoms_like_it_with_itself": 1, "bond_lengths_ang": {"H": [1.02, 1.03], "Si": [1.82], "species Al": [2.02]}, "hydrogen_bonds": ["donated to N, 2.24 Å from the H"], "height_over_the_clean_face's_outermost_heavy_atom_ang": 0.0, "binding_energy_eV": {"r²SCAN": 403.33, "HSE06": 403.38, "PBEsol": 403.26}, "in_r²SCAN": {"bader_charge_without_and_with_the_hole_e": [-1.71, -1.48], "correction_for_the_hole's_images_already_included_eV": 2.83}}], "agreement_of_the_functionals": {"shifts_whose_sign_they_agree_on": 5, "shifts_whose_sign_they_disagree_on": 0, "their_mean_span": "0.03 eV, or 1% of the shifts' mean size"}, "clean_face's_top_atoms'_binding_energies_in_r²SCAN_eV": ["N bonded to 2 H and Si, 0.0 Å deep: 402.50"], "structure": {"about": "In Å, with z along the outward normal. The atoms with lines are numbered, and the rest of the species and the slab's nearest atoms follow.", "cell_ang": [[10.872, 0.0, 0.0], [0.0, 10.872, 0.0], [0.0, 0.0, 25.0]], "atoms": ["Al1 0.00 0.00 0.00", "O2 1.65 0.34 -0.53", "C3 2.81 0.21 0.27", "C4 -0.86 1.50 0.94", "C5 2.55 0.60 1.72", "N6 -1.02 0.06 -1.74", "C -0.35 -1.84 0.62", "H 0.21 -2.11 1.52", "H -0.11 -2.60 -0.13", "H -1.41 -1.97 0.88", "H -1.96 1.40 0.98", "H -0.66 2.47 0.47", "H -0.54 1.59 1.98", "C 3.37 -1.21 0.18", "H 4.29 -1.30 0.76", "H 3.59 -1.46 -0.86", "H 2.65 -1.93 0.56", "H 3.57 0.90 -0.13", "H 2.15 1.62 1.77", "H 1.83 -0.07 2.19", "H 3.47 0.57 2.30", "H -1.50 0.96 -1.74", "H -1.76 -0.64 -1.58", "Si -0.35 -0.28 -3.40", "H 1.85 2.22 -1.05", "H 4.56 0.39 -2.01", "H 1.68 -2.40 -1.97", "H -3.22 -2.98 -0.98", "N 2.15 2.99 -1.65", "H 4.34 -4.28 -1.52", "H -0.97 -5.01 -1.96", "N -3.27 -2.30 -1.73", "Si 4.09 0.77 -3.37", "H -4.10 -1.73 -1.59", "H 1.62 3.82 -1.48", "Si -2.13 -1.18 -4.67", "Si 1.35 -1.98 -3.36", "Si 0.60 1.57 -4.52", "Si 2.41 2.50 -3.29"]}, "run_times": ["the ground state of a slab in VASP, in PBEsol and then r²SCAN, with its answer to a field (108 atoms): 705 s on 16 vCPUs (AMD EPYC).", "the ground state of a slab in VASP, in PBEsol and then r²SCAN and then HSE06 (108 atoms): 716 s on 16 vCPUs (AMD EPYC).", "a core hole of a slab in VASP, in PBEsol and then r²SCAN, 6 runs (108 atoms): 218 to 353 s each on 16 vCPUs (AMD EPYC, Intel Xeon).", "a core hole of a slab in VASP, in PBEsol and then r²SCAN and then HSE06, 6 runs (108 atoms): 353 to 496 s each on 16 vCPUs (AMD EPYC, Intel Xeon)."]}